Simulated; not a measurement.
{"formula": "Ca2LuNbO6", "space_group": "P2_1/c", "property": "Seebeck coefficient against doping and temperature", "of": {"carriers": "holes"}, "method": {"name": "Boltzmann equation at a constant relaxation time, on r²SCAN's bands with spin–orbit coupling", "program": "The DFT code and BoltzTraP2 26.3.1", "known_error": "In our only tests with gaps over 1 eV in r²SCAN, on three oxides and TiCoSb, whose gaps reach 2.2 eV, it fell short of all 14 measured coefficients, typically by a third."}, "notes": ["r²SCAN puts lutetium's filled 4f level too high, which may make the holes too heavy. In our tests on 66 wide-gap oxides of Lu, their conductivity mass in r²SCAN was typically 1.5 times that on HSE06's bands, and in 20 it was over twice that.", "BoltzTraP2 interpolated the bands from 167 k-points that symmetry leaves distinct, and misses further points near the edges by about 1 meV.", "Each mass is that of one parabolic band with as many holes and the same conductivity or Seebeck coefficient.", "The values without an axis are for grains of all orientations side by side. In so low a symmetry the axes are the conductivity's principal ones, which are found anew at each doping and temperature.", "While one sign of carrier conducts, the coefficient depends on how the relaxation time changes with energy, and not on its length. The second set of values has scattering in proportion to the density of states, which in doped crystals missed measurements by more, nearly always falling short, and sometimes had the wrong sign.", "Doping only moves the Fermi level in the static crystal's bands, which is crude at 10²¹ per cm³. Phonon drag and polarons are left out, and whether the crystal can be so doped or so heated isn't calculated.", "The remaining notes are on the crystal's structure and ground state.", "In a wide-gap oxide of Ti, V, Nb, Ta, Mo or W, the gap in r²SCAN is typically 0 to 15% below the measured edge of absorption, by our tests."], "caution": "Some of these results are doubtful; see the notes after them.", "values": {"net_doping_per_cm3": [1e+18, 1e+19, 1e+20, 1e+21], "seebeck_coefficient_microvolt_per_K": {"300 K": [720, 522, 330, 162], "600 K": [826, 627, 429, 236], "900 K": [868, 670, 472, 274]}, "seebeck_coefficient_with_scattering_by_density_of_states_microvolt_per_K": {"300 K": [574, 377, 189, 47], "600 K": [724, 525, 328, 144], "900 K": [795, 596, 399, 206]}, "seebeck_coefficient_by_axis_microvolt_per_K": {"best conducting": {"300 K": [709, 511, 318, 146], "600 K": [809, 611, 413, 219], "900 K": [854, 655, 457, 260]}, "second": {"300 K": [742, 544, 353, 184], "600 K": [842, 644, 446, 251], "900 K": [879, 680, 482, 284]}, "third": {"300 K": [717, 520, 329, 167], "600 K": [836, 638, 440, 248], "900 K": [880, 682, 484, 287]}}, "conductivity_over_relaxation_time_1e18_per_ohm_m_s": {"300 K": [0.0066, 0.066, 0.64, 5.1], "600 K": [0.0033, 0.033, 0.32, 2.9], "900 K": [0.0021, 0.021, 0.21, 2.0]}, "conductivity_over_relaxation_time_by_axis_1e18_per_ohm_m_s": {"best conducting": {"300 K": [0.01, 0.1, 0.99, 7.6], "600 K": [0.0045, 0.045, 0.44, 3.9], "900 K": [0.0028, 0.028, 0.27, 2.5]}, "second": {"300 K": [0.0055, 0.055, 0.54, 4.7], "600 K": [0.0032, 0.032, 0.32, 3.0], "900 K": [0.0023, 0.023, 0.22, 2.2]}, "third": {"300 K": [0.004, 0.04, 0.38, 3.0], "600 K": [0.0021, 0.021, 0.2, 1.9], "900 K": [0.0014, 0.014, 0.14, 1.4]}}, "fermi_level_below_the_valence_band_top_eV": {"300 K": [-0.14, -0.08, -0.02, 0.05], "600 K": [-0.38, -0.26, -0.14, -0.01], "900 K": [-0.63, -0.45, -0.27, -0.09]}, "conductivity_mass_in_electron_masses": {"300 K": [4.3, 4.3, 4.4, 5.5], "600 K": [8.6, 8.7, 8.7, 9.6], "900 K": [13, 13, 13, 14]}, "seebeck_mass_in_electron_masses": {"300 K": [5.8, 5.8, 6.0, 6.8], "600 K": [6.5, 6.5, 6.5, 6.5], "900 K": [6.1, 6.1, 6.1, 6.0]}, "highest_power_factor_over_relaxation_time_1e10_W_per_m_K2_s": {"300 K": 13, "600 K": 16, "900 K": 15}, "doping_at_that_power_factor_per_cm3": {"300 K": 1e+21, "600 K": 1e+21, "900 K": 1e+21}, "seebeck_coefficient_at_that_power_factor_microvolt_per_K": {"300 K": 164, "600 K": 236, "900 K": 274}, "gap_of_these_bands_eV": 3.6}, "structure": {"cell": {"a": 5.552, "b": 5.766, "c": 9.719, "beta": 124.76}, "sites": [["Ca", "4e", 0.2623, 0.054, 0.7477], ["Lu", "2a", 0, 0, 0], ["Nb", "2d", 0.5, 0, 0.5], ["O", "4e", 0.1546, 0.0432, 0.2634], ["O", "4e", 0.2637, 0.6876, 0.0538], ["O", "4e", 0.3785, 0.213, 0.0617]], "relaxed_in": "r²SCAN", "starting_structure": "a calculated one from the Open Quantum Materials Database"}, "ground_state": {"method": "r²SCAN", "program": "dft", "energy_above_hull_meV_per_atom": 0, "magnetic_order": "none"}, "notes_on_the_results": {"notes": ["The bands have a gap of 3.60 eV, against a gap of 3.79 eV without spin–orbit coupling.", "Within 0.3 eV of their top, the valence bands have maxima at Γ (one valley), at the zone-boundary point k = (0, 0, 0.5) (one valley, 0.07 eV lower), at the zone-boundary point k = (0.5, 0.5, −0.5) (one valley, 0.08 eV lower), at Γ (one valley, 0.09 eV lower) and further off at other points. Here k is in the reciprocal axes of the conventional cell. Valleys with a barrier of under 15 meV between them count as one.", "The highest power factor is sought among the dopings of 10¹⁷ to 10²¹ per cm³ that give the coefficient the carriers' own sign, and leave the Fermi level within 0.5 eV of the gap. At 600 and 900 K it is still rising at one of those limits.", "The remaining notes are on the crystal's structure and ground state.", "Learned potentials relaxed some other structures of this formula and put them higher, and DFT didn't calculate them, so one may still be lower."]}, "run_times": {"this_property": ["r²SCAN+SOC single point with band energies, 2 runs (20 atoms, 36 k-points): 49 s (bands at 48 k-points) and 2.2 min (bands at 147 k-points) on 16 vCPUs (Intel Xeon).", "BoltzTraP2, band interpolation and Boltzmann transport (20 atoms, 26 bands, 167 irreducible k-points): 9 s on 4 vCPUs (AMD EPYC).", "BoltzTraP2, band interpolation and search for valleys (20 atoms, 26 bands, 167 irreducible k-points): 4 s on 4 vCPUs (AMD EPYC).", "Together these used 49 vCPU-minutes."]}}